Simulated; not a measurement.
{"formula": "RbCu2I3", "space_group": "Cmcm", "property": "electric field gradients and quadrupole couplings", "method": {"name": "r²SCAN+rVV10", "program": "dft", "known_error": "In our tests on 74 crystals, 83 quadrupole couplings of various elements lay typically 10% from the measured ones, and within 25% four times in five, though small ones can be far off."}, "notes": ["The gradients are for atoms at rest. Vzz is the tensor's principal value of largest size. A coupling is the size of eQVzz/h, for the isotope's tabulated quadrupole moment Q (Stone, IAEA, INDC(NDS)-0833, 2021). A site's number counts its element's sites in the structure's order.", "Spin–orbit coupling is left out, which can move the gradients at and beside I. In our tests it moved some heavy elements' by next to nothing, and Bi's in Bi₂Se₃ by over half.", "The remaining notes are on the crystal's structure and ground state.", "A real form can lie above another if it is made at high pressure or temperature. DFT can also misrank two forms, as r²SCAN puts rutile above anatase, and hcp Co above bcc.", "r²SCAN binds monovalent Cu in halides too weakly against divalent Cu and the metal, by 0.3 to 0.5 eV for each Cu atom in our tests against measurement. So it makes the real CuCl, CuBr and CuI unstable, and halides with less Cu too stable.", "r²SCAN+rVV10 puts Cu's and Ag's filled d levels too high, so such a compound's gap is typically 1 to 2 eV too narrow, and can close.", "With spin–orbit coupling a gap in r²SCAN+rVV10 is usually too narrow, so it needn't be nearer the real one than the gap without."], "caution": "Some of these results are doubtful; see the notes after them.", "values": {"sites": {"Rb": {"Vzz_1e21_V_per_m2": 2.2, "asymmetry": 0.28, "isotope": "87Rb", "quadrupole_coupling_size_MHz": 7.11, "highest_NQR_line_MHz": 3.6}, "Cu": {"Vzz_1e21_V_per_m2": 1.87, "asymmetry": 0.84, "Vzz_axis": "at 88° to its shortest bond (to I)", "isotope": "63Cu", "quadrupole_coupling_size_MHz": 9.93, "highest_NQR_line_MHz": 5.51}, "I1": {"Vzz_1e21_V_per_m2": -15.3, "asymmetry": 0.98, "isotope": "127I", "quadrupole_coupling_size_MHz": 254, "highest_NQR_line_MHz": 67.5}, "I2": {"Vzz_1e21_V_per_m2": 29.8, "asymmetry": 0.59, "isotope": "127I", "quadrupole_coupling_size_MHz": 496, "highest_NQR_line_MHz": 140}}}, "structure": {"cell": {"a": 11.054, "b": 13.493, "c": 5.314}, "sites": [["Rb", "4c", 0, 0.1927, 0.25], ["Cu", "8e", 0.3377, 0, 0], ["I", "4c", 0, 0.612, 0.25], ["I", "8g", 0.2117, 0.8716, 0.25]], "relaxed_in": "r²SCAN+rVV10", "starting_structure": "a calculated one from the Materials Project"}, "ground_state": {"method": "r²SCAN+rVV10", "program": "dft", "energy_above_hull_meV_per_atom": 11, "magnetic_order": "none"}, "notes_on_the_results": {"notes": ["By Löwdin's projections, Cu's d orbitals hold 9.90 electrons, and dxy + dx²−y² − (dxz + dyz)/2 − dz² is 0.00, with z along the axis of Vzz. These counts move charge from anions to cations, so they compare only between sites with like neighbours, and to about 0.03 electron. A positive imbalance makes Vzz more positive, but uneven p orbitals, which aren't counted, often outweigh it.", "Where the asymmetry is near 1, Vzz's sign and axis say little.", "The remaining notes are on the crystal's structure and ground state.", "Another structure of this formula, one from the Materials Project in space group Pnma, lies 6 meV per atom below the crystal."]}, "run_times": {"this_property": ["r²SCAN+rVV10 single point with electric field gradients (12 atoms, 120 k-points): 41 s on 4 vCPUs (AMD EPYC).", "r²SCAN+rVV10 single point (12 atoms, 120 k-points): 36 s on 4 vCPUs (AMD EPYC).", "Together these used 5.1 vCPU-minutes."]}}